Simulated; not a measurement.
{"film": "amorphous In–Ga–Zn oxide (In:Ga:Zn = 1:2:1)", "defect": "one H in an oxygen vacancy", "method": "Plane-wave PAW DFT in VASP 6.6.1, with the potentials In_d, Ga_d_GW, Zn, O and H, at 450 eV, in a periodic amorphous cell of about 72 metal atoms, made self-consistent at the one k-point (¼, ¼, ¼). Each run begins with a rough one in PBEsol, which in a charged cell gives a BRMIX warning, as it starts from neutral atoms. Every run is a single point at a structure that r²SCAN relaxed in our DFT code, in a cell that a learned potential had quenched. A defect's structure is a minimum from a search about one site. It needn't be the lowest there, nor its charge the stable one. The cell has one defect for about 100 O, and a uniform background cancels any charge. Its O are matched to the perfect film's by the least movement, which also names any vacant site, and a distance from the defect is from the nearest of that site and its H. r²SCAN and LAK are meta-GGAs, and HSE06 is a screened hybrid. A shift is a core electron's binding energy, as XPS sees it, less its element's mean in the perfect cell. An initial-state shift has no hole, and is that of the depth of r²SCAN's 1s level, for the metals too. A shift with the hole comes from the cost in total energy of taking an electron from one atom's O 1s, In 3d, Ga 2p or Zn 2p shell and out of the cell, while the valence electrons relax, without spin, and the atoms and the other core electrons are held. That cost less the 1s level's depth is set against its mean over eight O, or two atoms of that metal, drawn at random from the perfect cell, and the difference is added to the initial-state shift. A defect's cell is aligned with the perfect one on the levels of the half of the atoms that lie furthest from the defect. The atoms described are any hydroxyl's O, the nearest metal to any H on metal and, where electrons are trapped, the nearby metal or pair of metals whose spheres gain most s electrons in r²SCAN. Beside an H, those must also match the metals that hold the electrons in our DFT code. If that leaves no O or no metal, the most changed one is added, which is that within 4 Å whose 1s level the defect moves most, up or down. In, Ga and Zn count as bonded to O within 2.65, 2.35 and 2.5 Å, and to H within 2.45, 2.2 and 2.25, and H to O within 1.3.", "film's_making": "The film is modelled by 8 cubic, periodic and stoichiometric cells of 171 atoms, with no surface and no hydrogen of their own. A learned potential cooled each from a melt, at 10 K/ps from 1,900 to 700 K, at no pressure. r²SCAN relaxed the cells to zero pressure, though a cube keeps a shear stress of about 1 GPa, and aged them: it put a vacancy (neutral, and +2) or a proton at each O, or a hydride beside each metal atom, relaxed, undid that and relaxed again, and kept any form that was over 0.04 eV lower with no O–O or metal–metal bond. A wider search can still find lower ones. A sputtered or ALD film isn't made so, and its structure may differ.", "known_errors": "An initial-state shift can have the wrong sign beside a defect: in our first 450 or so defects, r²SCAN's hole added 0.4 to 1.0 eV at a hydroxyl, and took 0.3 to 1.0 eV from a metal with trapped electrons, 0.2 ± 0.1 from a hydride's metal and 0.1 ± 0.2 from an O beside a vacancy. Beside a charged defect that was alone, with no free carriers, the shifts would be roughly 0.2 eV higher for each positive charge and lower for each negative one, which can be 100% of them, and that isn't added. The few drawn atoms leave the zero of the shifts with a hole unsure by about 0.04 eV, or 8% of a shift of 0.5 eV. In five defects' cells, a cutoff of 600 eV or four k-points moved r²SCAN's shifts by at most 0.01 eV, or 2% of their mean size. Between gases, such shifts were within about 5% of those of PySCF with all electrons, though each metal had only two or three gases. No larger cell was tried, and no second code has repeated a film.", "lab_check": "Against hydroxyls' measured O 1s shifts in eight crystalline hydroxides and oxyhydroxides, r²SCAN's were 14% (0.16 eV) off on average, mostly too small, which passes our bar of 25%. LAK's and HSE06's were 12% off. In amorphous InGaZnO₄, ZnGa₂O₄ and ZnAl₂O₄, seven separations of O 1s from a metal's line, less the same in that metal's own oxide, were 92% (0.23 eV) off in r²SCAN, which misses that bar, though the sources themselves scatter by 0.1 to 0.3 eV. The shifts of metal–metal bonds in GaSe and InSe had the right sign and were 33% too small, but are too few for a test. No shift at a vacancy or a hydride was checked.", "series": "XPS shifts: single H atoms in oxygen vacancies in amorphous In–Ga–Zn oxide (In:Ga:Zn = 1:2:1)", "cell": {"name": "cell 8, site 113", "atoms_with_no_defect": "In18 Ga36 Zn18 O99", "side_Å": 12.93, "film's_density_g/cm³": 5.66}, "charge": "−1", "hydrogen_is": "H on metal", "metals_about_the_vacant_site_in_the_perfect_film": "Ga2Zn", "atoms_within_4_Å_of_the_defect_or_described_below,_by_their_numbers_in_this_cell,_xyz_in_Å": "the vacant site: 2.47 1.50 2.59; H 170: 0.00 0.00 0.00; Ga 44: 2.76 0.48 1.83; Zn 57: -1.06 -0.86 0.73; O 143: 1.01 1.15 1.91; Ga 30: 0.12 1.72 0.23; Ga 45: 0.75 1.19 3.75; In 10: 4.36 2.21 3.29; O 134: 0.53 1.50 -1.64; O 101: 1.95 0.29 4.82; O 138: 2.58 -1.23 2.65; O 108: 2.79 -0.07 0.06; O 92: 0.71 2.95 4.37; O 131: -1.65 2.36 0.29; O 76: -2.43 -1.37 -0.82; Zn 66: 2.27 0.84 -1.63; O 122: -0.88 -2.75 1.12; O 93: 0.35 -2.58 -1.89; O 77: -2.61 -0.28 1.85; O 147: 1.06 3.35 0.29; O 102: 3.75 3.75 4.68; O 118: 2.00 4.84 2.58; Ga 28: 1.97 4.34 4.34; O 132: 5.80 1.09 1.97; Ga 43: 3.13 -1.41 4.42; O 157: -1.05 1.06 3.84; In 0: -1.53 -3.24 -1.15; O 136: -1.24 -0.01 -3.61; Ga 36: 2.67 3.79 -0.50; O 82: 1.97 -3.31 0.51; O 87: 3.96 4.49 0.58; In 3: -0.26 1.89 -3.46; O 99: 5.73 3.77 2.75; In 2: -3.33 1.75 1.32", "about_this_form": ["Its H is bonded as at charge +1, and metals nearby trap the two further electrons. Except in Ga-rich films with no In, such forms nearly always lie over their site's form at +1 in HSE06, even with the Fermi level at the conduction edge."], "atoms": [{"line": "O 1s of atom 132", "is": "the most changed O within 4 Å", "neighbours_(and_how_many_O_each_metal_has)": "Ga at 1.80 Å (5 O), In at 2.13 Å (5 O), In at 2.25 Å (4 O)", "from_the_defect_Å": 3.41, "in_the_perfect_film": "Ga at 1.86 Å (5 O), In at 2.10 Å (5 O), In at 2.19 Å (5 O)", "moved_from_there_Å": 0.54, "initial-state_shift_in_r²SCAN_eV": -0.82, "of_which_the_change_from_the_perfect_film_eV": -0.49, "shift_with_the_hole_eV": {"r²SCAN": -1.01, "LAK": -1.03, "HSE06": -1.03}}, {"line": "Zn 2p of atom 57", "is": "the nearest metal to an H on metal", "neighbours": "O at 1.94, 2.00 and 2.13 Å; H at 1.54 Å; nearest metal Zn at 2.83 Å", "from_the_defect_Å": 1.54, "in_the_perfect_film": "O at 1.88, 1.95, 2.02 and 2.11 Å; nearest metal Zn at 2.79 Å", "moved_from_there_Å": 0.09, "initial-state_shift_in_r²SCAN_eV": 0.57, "of_which_the_change_from_the_perfect_film_eV": 0.43, "shift_with_the_hole_eV": {"r²SCAN": 0.28, "LAK": 0.24, "HSE06": 0.24}}, {"line": "In 3d of atom 10", "is": "a metal with a share of the trapped electrons", "neighbours": "O at 2.15, 2.17, 2.25 and 2.30 Å; nearest metal Ga at 2.76 Å", "from_the_defect_Å": 2.13, "in_the_perfect_film": "O at 2.07, 2.10, 2.11, 2.20 and 2.29 Å; nearest metal In at 3.31 Å", "moved_from_there_Å": 0.06, "s_electrons_gained_in_r²SCAN": 0.14, "initial-state_shift_in_r²SCAN_eV": 0.14, "of_which_the_change_from_the_perfect_film_eV": -0.19, "shift_with_the_hole_eV": {"r²SCAN": -0.35, "LAK": -0.35, "HSE06": -0.4}}, {"line": "Ga 2p of atom 44", "is": "a metal with a share of the trapped electrons", "neighbours": "O at 1.86, 1.88 and 1.91 Å; nearest metal In at 2.76 Å", "from_the_defect_Å": 1.31, "in_the_perfect_film": "O at 1.80, 1.85, 1.86 and 1.88 Å; nearest metal Ga at 2.87 Å", "moved_from_there_Å": 0.86, "s_electrons_gained_in_r²SCAN": 0.08, "initial-state_shift_in_r²SCAN_eV": 0.01, "of_which_the_change_from_the_perfect_film_eV": 0.01, "shift_with_the_hole_eV": {"r²SCAN": -0.52, "LAK": -0.58, "HSE06": -0.53}}], "other_atoms_within_4_Å": {"columns": "the atom (and its neighbours), its distance from the defect in Å, its initial-state shift in r²SCAN, and the change in that from the perfect film, in eV", "rows": ["O 143 (Ga3, was Ga2Zn) 1.64 -0.20 -0.40", "Ga 30 (4 O and 1 H, was 4 O) 1.74 0.14 0.24", "Ga 45 (4 O) 2.09 -0.34 -0.17", "O 134 (InGaZn) 2.28 -0.30 -0.37", "O 101 (InGa2) 2.59 -0.02 0.07", "O 138 (Ga3) 2.74 -0.07 -0.31", "O 108 (Ga2Zn) 2.80 -0.17 -0.05", "O 92 (Ga2Zn2) 2.89 -0.27 -0.08", "O 131 (InGaZn) 2.90 0.21 -0.15", "O 76 (In3Zn) 2.90 0.15 -0.13", "Zn 66 (4 O) 2.92 -0.33 0.00", "O 122 (In2Zn2) 3.10 -0.28 -0.09", "O 93 (In2Ga) 3.21 -0.41 -0.03", "O 77 (In2GaZn) 3.21 -0.01 0.05", "O 147 (InGa2) 3.27 -0.37 -0.35", "O 102 (InGa2) 3.33 -0.56 -0.26", "O 118 (In2Ga) 3.37 -0.76 -0.01", "Ga 28 (5 O) 3.37 -0.51 -0.03", "Ga 43 (5 O) 3.50 0.21 -0.09", "O 157 (Ga2Zn) 3.76 -0.82 -0.09", "In 0 (6 O) 3.76 -0.08 -0.03", "O 136 (In3Ga) 3.82 0.23 0.03", "Ga 36 (4 O) 3.85 -0.46 -0.04", "O 82 (InGa2) 3.89 -0.41 0.04", "O 87 (In2Ga) 3.90 -0.53 -0.02", "In 3 (5 O) 3.96 0.39 0.01", "O 99 (In3Ga) 3.98 -0.08 -0.06", "In 2 (5 O) 3.98 0.07 -0.01"]}, "initial-state_shifts_in_r²SCAN_of_the_cell's_98_O": {"mean_change_from_the_perfect_film_of_the_20_within_4_Å_eV": -0.14, "greatest_eV": {"here": 0.94, "at_the_same_sites_in_the_perfect_film": 0.93}, "number_over_+0.8_eV": {"here": 1, "at_the_same_sites_in_the_perfect_film": 1}}, "rough_addition_to_the_shifts_beside_the_defect_if_it_were_alone,_with_no_background_or_free_carriers,_as_a_point_charge_in_the_film's_calculated_static_permittivity_eV": -0.22, "mean_seconds_for_one_hole_on_16_vCPUs,_with_the_last_two_starting_from_r²SCAN's_orbitals": {"the start in PBEsol": 313, "r²SCAN": 490, "LAK": 566, "HSE06": 3001}, "run_times": ["r²SCAN ground state, with core levels and field gradients, in VASP, 2 runs (171 atoms): 720 to 896 s each on 16 vCPUs (AMD EPYC, Intel Xeon).", "single points with a core hole in r²SCAN, then LAK, then HSE06, in VASP, 4 runs (171 atoms): 3,462 to 5,873 s each on 16 vCPUs (AMD EPYC, Intel Xeon).", "LAK ground state, with core levels and field gradients, in VASP (171 atoms): 960 s on 16 vCPUs (AMD EPYC).", "HSE06 ground state, with core levels and field gradients, in VASP (171 atoms): 4,151 s on 16 vCPUs (AMD EPYC)."]}